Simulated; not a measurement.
{"formula": "Zr2Be2Tl", "space_group": "Cmmm", "property": "plasma frequency and Fermi velocity", "method": {"name": "r²SCAN", "program": "The DFT code and BoltzTraP2 26.3.1", "known_error": "In our tests on 28 metals, its plasma frequencies missed the measured ones by 13% in the median and were mostly too high, most of all in the magnets Fe and FeSn, at 1.7 and 2.6 times the measured."}, "notes": ["BoltzTraP2 interpolated the bands from 1050 irreducible k-points. The sums over the Fermi surface are at 300 K, without spin–orbit coupling. The plasma frequency is Drude's, unscreened. All electrons are taken to have one mean free path λ, which isn't calculated. Correlations that make electrons heavier are left out."], "structure": {"cell": {"a": 3.589, "b": 12.54, "c": 3.784}, "sites": [["Zr", "4i", 0, 0.1444, 0], ["Be", "4j", 0, 0.2947, 0.5], ["Tl", "2c", 0.5, 0, 0.5]], "relaxed_in": "r²SCAN", "starting_structure": "a calculated one from the Alexandria database"}, "values": {"plasma_frequency_eV": 3.37, "rms_fermi_velocity_1e5_m_per_s": 3.99, "resistivity_times_mean_free_path_1e-16_ohm_m2": 18.6, "lowest_plasma_frequency_eV": 2.5, "highest_plasma_frequency_eV": 4.15, "resistivity_times_mean_free_path_along_best_axis_1e-16_ohm_m2": 13.6, "resistivity_times_mean_free_path_along_worst_axis_1e-16_ohm_m2": 28.6}, "ground_state": {"method": "r²SCAN", "program": "dft", "energy_above_hull_meV_per_atom": 0, "magnetic_order": "none"}, "notes_on_the_results": {"notes": ["The plasma frequency is 4.15 eV along a, 3.26 along c and 2.50 along b, with a root mean square of 3.37. On their own k-mesh, these sums have 0.47 states per eV and atom at the Fermi level.", "The resistivity times λ is 13.6 × 10⁻¹⁶ Ω m² along a, 18.8 along c and 28.6 along b, with a harmonic mean of 18.6."]}, "run_times": {"this_property": ["r²SCAN single point with band energies, 4 runs (5 atoms, 576 k-points): from 17 s (bands at 168 k-points) to 24 s (bands at 399 k-points) on 4 vCPUs (Intel Xeon), summing to 84 s.", "r²SCAN single point with band energies (5 atoms, 576 k-points, bands at 1,050 k-points): 15 s on 16 vCPUs (Intel Xeon).", "BoltzTraP2, band interpolation and Boltzmann transport, 3 runs (5 atoms, 4 bands): from 4 s (168 irreducible k-points) to 10 s (1,050 irreducible k-points) on 4 vCPUs (Intel Xeon), summing to 18 s.", "Together these used 11 vCPU-minutes."]}}